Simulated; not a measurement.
{"material": "amorphous SiO₂/largely crystalline HfO₂ with an oxide layer of 50% Lu and 50% Tl", "family": "dipole layers between amorphous silica and largely crystalline hafnia", "design": {"dopant": "Tl", "codopant": "Lu", "share": 50}, "added_cations_1e14_per_cm2": {"Lu": 3.63, "Tl": 3.63}, "method": "Learned potentials made this structure. NEP89 quenched the two films, and PET-MAD relaxed them, and then, with every mass set to 25 u, melted the middle of the stack at 5000 K, held it at 3200 K for 4.5 ps, cooled it to 1400 K in 9 ps and then to 100 K, and relaxed it. r²SCAN at 500 eV (PAW, Γ point, dipole correction) then relaxed it for up to 12 steps, towards 0.12 eV/Å. Atoms tagged 0 stayed where the potentials put them, and those tagged 2 moved as one body. The undoped stacks' and crystalline oxides' values were calculated beforehand in the DFT code, with the same PAW files. A threshold shift is the vacuum step of a blank, which is the same stack with a layer of HfO₂, less this stack's.", "check_against_measurements": "This method missed its check: for six elements, differences between mean shifts were 0.32 V off, where 0.25 was allowed and predicting no change gives 0.44. That supports a large change's direction, and not its size. The other quantities are unchecked. No measured shift was compared for Lu. No measured shift was compared for Tl.", "limits": "There is no silicon channel, gate metal or fixed charge, and the layer was put at the interface by hand. The potentials have no explicit long-range electrostatics. PET-MAD's energies favour large dipoles more than r²SCAN's do, so it probably exaggerates differences between layers. The slab's free faces can set its gap. The melt's height is fixed by an assumed volume for each oxide, which the added thickness mostly repeats.", "note": "This is one small glass. Its step scatters from glass to glass by 0.6 to 1.2 V, depending on the layer, so only the mean of many is a prediction. A state's shares are as the DFT code divides it among the atoms, and another division would give other shares.", "zero_of_the_shifts": "The blank only adds HfO₂ to HfO₂, which should shift nothing, yet its vacuum step lies 0.26 ± 0.05 V from that of the stack with no layer, for an unknown cause. So the zero of these shifts is unsure by about that much, and those from the blank were mostly more negative than the measured ones.", "threshold_shift_of_all_cells_V": {"mean": -0.734, "standard_error": 0.084, "cells": 125, "mean_from_the_stack_with_no_layer": -0.454}, "r2SCAN": {"vacuum_step_hafnia_less_silica_eV": -0.85, "slab_gap_eV": 3.584, "highest_filled_state_shares": {"Si": 0.03, "O": 0.65, "Hf": 0.01, "Lu": 0.01, "Tl": 0.31}, "lowest_empty_state_shares": {"Si": 0.0, "O": 0.41, "Hf": 0.59, "Lu": 0.0, "Tl": 0.0}, "threshold_shift_V": -0.776, "largest_force_left_eV_per_angstrom": 0.118, "dopants": {"Lu": {"effective_coordination_number": 4.95, "oxygen_bond_angstrom": 2.18, "share_of_its_oxygens_on_Si": 0.56, "share_of_its_oxygens_on_Hf": 0.5}, "Tl": {"effective_coordination_number": 4.72, "oxygen_bond_angstrom": 2.759, "share_of_its_oxygens_on_Si": 0.89, "share_of_its_oxygens_on_Hf": 0.11}}, "Si_O_Si_bridges": 40, "oxygens_on_one_Si": 15, "O_O_bonds": 0}, "structure_from_the_learned_potentials": {"cell_angstrom": [10.5, 10.5, 29.0], "elements": "Si Si O O Si O O Si O Si Si Si O O O O Si Si O O O O Si O O O O O Si O Si O O O O O Si O Si O Si O O O O O O O O O Si O Si Si Si Si O Si O O O O O Si Si O O O O O O Si O O O O O O Hf O O O O O Hf O O Hf O Hf O O Hf O O O Hf Hf O Hf Hf O O Hf O O O O Hf Hf O Hf Hf Hf O O O O Hf O O O O O O O Hf O Hf Hf O O Hf O O O O Hf Hf Hf O Hf O O Lu Lu O O O O Tl O Lu O Lu O O Tl Tl Tl", "tags": "1001111011100101110100101010010110101001110001111110100011100001001110101122122121122222211111211212222112122221212111122211111121222121212111221111111111111111", "positions_angstrom": [[5.647, 5.326, 13.908], [10.06, 7.42, 6.219], [2.42, 7.739, 7.358], [3.67, 8.01, 9.624], [9.726, 9.199, 12.974], [0.556, 3.475, 9.341], [6.458, 5.558, 10.088], [6.4, 3.985, 6.766], [5.871, 10.416, 10.742], [6.546, 3.862, 16.368], [7.78, 0.872, 13.767], [7.18, 6.887, 5.913], [9.618, 8.591, 7.271], [1.947, 0.422, 10.698], [2.889, 2.609, 8.282], [8.854, 6.277, 9.271], [8.627, 1.529, 11.562], [7.829, 5.061, 9.337], [6.654, 5.325, 5.823], [0.035, 5.025, 11.455], [2.307, 5.9, 5.562], [6.117, 7.909, 5.182], [5.15, 5.169, 10.966], [0.992, 3.598, 6.756], [4.238, 4.289, 9.925], [8.722, 7.001, 5.353], [2.418, 4.094, 12.271], [6.251, 1.048, 8.33], [8.091, 9.01, 7.636], [4.39, 6.52, 11.49], [3.432, 8.661, 8.208], [0.618, 9.136, 9.466], [8.812, 0.09, 12.495], [0.709, 1.144, 8.203], [5.634, 4.58, 12.396], [4.889, 4.062, 7.335], [10.1, 3.694, 10.622], [2.571, 5.163, 8.036], [4.986, 8.916, 5.807], [1.278, 6.201, 13.553], [1.456, 10.457, 9.145], [9.468, 8.073, 11.886], [0.806, 8.001, 5.315], [0.138, 6.085, 6.98], [6.625, 2.439, 6.184], [2.828, 0.495, 13.348], [8.137, 1.226, 10.093], [7.752, 0.978, 20.214], [6.449, 6.733, 13.949], [8.539, 3.912, 10.259], [3.199, 7.502, 11.054], [2.778, 10.134, 8.2], [1.501, 5.36, 12.214], [1.266, 2.675, 8.091], [3.678, 4.028, 8.402], [6.469, 0.862, 6.705], [1.846, 6.581, 11.0], [2.133, 10.183, 12.164], [6.521, 4.248, 14.799], [7.447, 4.266, 7.965], [7.717, 10.283, 6.649], [4.834, 8.659, 7.414], [3.55, 8.438, 5.121], [6.892, 0.276, 9.607], [1.484, 5.181, 6.81], [7.299, 7.582, 7.399], [10.012, 2.349, 11.562], [7.756, 9.434, 9.142], [7.436, 1.985, 12.589], [5.354, 0.035, 5.78], [4.156, 5.455, 14.479], [2.321, 7.546, 5.743], [5.66, 6.259, 19.128], [7.252, 4.999, 17.376], [3.63, 4.36, 23.828], [6.075, 7.854, 23.876], [8.516, 10.248, 17.604], [6.395, 6.102, 22.064], [7.512, 0.854, 22.344], [1.126, 8.19, 15.756], [3.674, 6.099, 21.868], [0.159, 8.952, 18.657], [1.806, 7.687, 20.292], [8.928, 9.602, 21.867], [7.512, 4.353, 22.35], [8.882, 7.854, 23.825], [3.628, 0.855, 23.819], [2.263, 7.851, 22.346], [6.07, 0.85, 23.869], [0.949, 4.098, 17.909], [2.49, 0.755, 20.239], [5.321, 2.218, 19.234], [8.906, 9.954, 19.648], [2.788, 10.007, 17.452], [8.876, 0.856, 23.82], [2.3, 2.771, 18.13], [10.059, 8.878, 16.68], [10.176, 6.102, 23.453], [8.897, 1.523, 14.677], [2.263, 4.353, 22.35], [4.928, 9.6, 23.447], [6.394, 2.604, 22.062], [1.148, 9.603, 22.066], [7.484, 6.92, 18.232], [1.246, 4.94, 16.186], [6.074, 4.349, 23.879], [0.002, 4.173, 20.076], [8.922, 2.607, 21.868], [4.925, 6.1, 23.455], [2.26, 0.854, 22.348], [3.673, 2.61, 21.869], [0.058, 6.194, 20.052], [7.515, 7.852, 22.349], [5.872, 4.174, 18.983], [1.144, 6.101, 22.058], [7.564, 4.036, 20.132], [3.472, 6.733, 17.413], [7.936, 8.083, 19.889], [9.143, 2.628, 19.841], [8.88, 4.36, 23.825], [3.676, 9.6, 21.863], [1.143, 2.602, 22.058], [10.253, 0.942, 19.732], [3.884, 8.536, 19.259], [1.72, 5.595, 19.046], [5.12, 3.823, 17.105], [9.052, 1.428, 16.645], [3.741, 8.564, 15.327], [10.175, 9.601, 23.455], [3.568, 6.466, 19.449], [0.825, 7.85, 23.875], [0.819, 0.854, 23.877], [4.925, 2.602, 23.454], [6.225, 8.24, 17.107], [0.823, 4.35, 23.876], [8.53, 7.568, 16.527], [3.632, 7.853, 23.818], [2.076, 9.556, 19.296], [10.174, 2.603, 23.452], [4.277, 8.523, 17.23], [3.963, 4.422, 19.835], [3.514, 2.42, 19.657], [6.399, 9.601, 22.056], [8.922, 6.104, 21.867], [10.362, 7.333, 10.184], [2.15, 10.053, 15.291], [2.968, 8.776, 11.985], [0.751, 9.728, 12.959], [0.234, 0.244, 16.171], [9.762, 2.911, 17.806], [9.591, 5.484, 14.833], [7.344, 2.48, 16.614], [7.063, 8.36, 15.105], [9.416, 6.205, 18.551], [2.52, 6.526, 15.338], [6.714, 10.362, 14.32], [9.147, 8.914, 14.439], [2.926, 3.183, 14.533], [4.622, 1.794, 11.81], [6.709, 8.134, 11.491]]}, "structure_after_r2SCAN": {"cell_angstrom": [10.5, 10.5, 29.0], "elements": "Si Si O O Si O O Si O Si Si Si O O O O Si Si O O O O Si O O O O O Si O Si O O O O O Si O Si O Si O O O O O O O O O Si O Si Si Si Si O Si O O O O O Si Si O O O O O O Si O O O O O O Hf O O O O O Hf O O Hf O Hf O O Hf O O O Hf Hf O Hf Hf O O Hf O O O O Hf Hf O Hf Hf Hf O O O O Hf O O O O O O O Hf O Hf Hf O O Hf O O O O Hf Hf Hf O Hf O O Lu Lu O O O O Tl O Lu O Lu O O Tl Tl Tl", "tags": "1001111011100101110100101010010110101001110001111110100011100001001110101122122121122222211111211212222112122221212111122211111121222121212111221111111111111111", "positions_angstrom": [[5.696, 5.278, 13.872], [10.06, 7.42, 6.219], [2.42, 7.739, 7.358], [3.704, 7.999, 9.608], [9.756, 9.211, 12.916], [0.547, 3.491, 9.324], [6.455, 5.587, 10.053], [6.4, 3.985, 6.766], [5.9, 10.444, 10.749], [6.607, 3.822, 16.31], [7.785, 0.862, 13.713], [7.18, 6.887, 5.913], [9.618, 8.591, 7.271], [1.961, 0.434, 10.678], [2.889, 2.609, 8.282], [8.85, 6.283, 9.233], [8.64, 1.535, 11.525], [7.827, 5.073, 9.327], [6.654, 5.325, 5.823], [0.048, 5.044, 11.426], [2.307, 5.9, 5.562], [6.117, 7.909, 5.182], [5.166, 5.172, 10.945], [0.992, 3.598, 6.756], [4.246, 4.295, 9.913], [8.722, 7.001, 5.353], [2.425, 4.072, 12.208], [6.251, 1.048, 8.33], [8.091, 9.01, 7.636], [4.414, 6.52, 11.487], [3.432, 8.661, 8.208], [0.632, 9.139, 9.449], [8.834, 0.09, 12.441], [0.709, 1.144, 8.203], [5.678, 4.564, 12.35], [4.889, 4.062, 7.335], [10.097, 3.709, 10.609], [2.571, 5.163, 8.036], [4.986, 8.916, 5.807], [1.344, 6.212, 13.489], [1.46, 10.464, 9.14], [9.508, 8.082, 11.828], [0.806, 8.001, 5.315], [0.138, 6.085, 6.98], [6.625, 2.439, 6.184], [2.884, 0.484, 13.308], [8.179, 1.227, 10.046], [7.819, 0.965, 20.122], [6.497, 6.685, 13.93], [8.535, 3.934, 10.26], [3.223, 7.493, 11.033], [2.778, 10.134, 8.2], [1.534, 5.354, 12.159], [1.266, 2.675, 8.091], [3.678, 4.028, 8.402], [6.469, 0.862, 6.705], [1.889, 6.556, 10.942], [2.16, 10.185, 12.135], [6.573, 4.184, 14.734], [7.447, 4.266, 7.965], [7.717, 10.283, 6.649], [4.834, 8.659, 7.414], [3.55, 8.438, 5.121], [6.91, 0.286, 9.603], [1.484, 5.181, 6.81], [7.299, 7.582, 7.399], [10.018, 2.367, 11.549], [7.749, 9.432, 9.138], [7.435, 1.973, 12.539], [5.354, 0.035, 5.78], [4.197, 5.399, 14.424], [2.321, 7.546, 5.743], [5.716, 6.223, 19.053], [7.324, 4.968, 17.293], [3.696, 4.347, 23.743], [6.142, 7.841, 23.791], [8.568, 10.216, 17.516], [6.461, 6.089, 21.979], [7.578, 0.841, 22.258], [1.186, 8.182, 15.686], [3.741, 6.086, 21.782], [0.214, 8.931, 18.578], [1.853, 7.671, 20.213], [8.995, 9.589, 21.782], [7.579, 4.34, 22.265], [8.949, 7.841, 23.739], [3.695, 0.842, 23.734], [2.33, 7.838, 22.26], [6.137, 0.837, 23.784], [1.0, 4.09, 17.823], [2.551, 0.739, 20.157], [5.363, 2.186, 19.156], [8.958, 9.93, 19.569], [2.838, 10.0, 17.399], [8.943, 0.843, 23.735], [2.354, 2.774, 18.039], [10.113, 8.857, 16.608], [10.243, 6.089, 23.368], [8.907, 1.513, 14.615], [2.33, 4.34, 22.265], [4.995, 9.587, 23.362], [6.46, 2.591, 21.976], [1.215, 9.59, 21.98], [7.552, 6.878, 18.161], [1.31, 4.92, 16.093], [6.14, 4.336, 23.794], [0.069, 4.151, 19.99], [8.989, 2.594, 21.782], [4.992, 6.088, 23.37], [2.327, 0.841, 22.263], [3.74, 2.597, 21.784], [0.13, 6.184, 19.979], [7.582, 7.839, 22.264], [5.926, 4.138, 18.909], [1.211, 6.088, 21.973], [7.627, 4.019, 20.043], [3.536, 6.729, 17.338], [7.996, 8.059, 19.817], [9.218, 2.609, 19.755], [8.947, 4.347, 23.74], [3.743, 9.587, 21.778], [1.21, 2.59, 21.973], [10.318, 0.911, 19.657], [3.932, 8.51, 19.198], [1.783, 5.576, 18.96], [5.172, 3.81, 17.03], [9.11, 1.397, 16.576], [3.817, 8.554, 15.272], [10.242, 9.588, 23.369], [3.629, 6.437, 19.367], [0.892, 7.837, 23.79], [0.886, 0.841, 23.792], [4.992, 2.59, 23.369], [6.285, 8.207, 17.054], [0.89, 4.337, 23.79], [8.595, 7.527, 16.454], [3.699, 7.84, 23.733], [2.125, 9.541, 19.23], [10.241, 2.59, 23.367], [4.342, 8.522, 17.182], [4.018, 4.394, 19.759], [3.56, 2.402, 19.573], [6.466, 9.588, 21.971], [8.989, 6.091, 21.782], [10.395, 7.305, 10.131], [2.222, 10.048, 15.252], [2.965, 8.766, 11.952], [0.771, 9.757, 12.914], [0.28, 0.229, 16.085], [9.833, 2.883, 17.72], [9.62, 5.464, 14.722], [7.385, 2.435, 16.589], [7.104, 8.337, 15.06], [9.484, 6.181, 18.484], [2.585, 6.526, 15.282], [6.73, 10.333, 14.248], [9.176, 8.912, 14.378], [2.897, 3.182, 14.516], [4.608, 1.836, 11.782], [6.702, 8.167, 11.515]]}, "run_times": ["melt and quench of 2 cells with the learned potential PET-MAD, 64 runs (160 atoms): 1,968 to 5,215 s each on 4 vCPUs (AMD EPYC, Intel Xeon).", "r²SCAN relaxation, 125 runs (160 atoms): 128 to 1,288 s each on 16 vCPUs (AMD EPYC, Intel Xeon).", "HSE06 single point, 4 runs (160 atoms): 514 to 918 s each on 16 vCPUs (AMD EPYC, Intel Xeon)."]}